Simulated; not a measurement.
{"material": "amorphous Y₉₄Si₆ oxide", "family": "amorphous high-κ oxides", "design": {"base": "Y", "second": "Si", "second_percent": 6, "third": null, "third_percent": 0, "fourth": null, "fourth_percent": 0, "nitrogen": 0}, "nominal_atomic_percent": {"O": 60.47, "Si": 2.37, "Y": 37.15}, "method": "One cell of this glass, which learned potentials quenched from the melt and DFT then relaxed. One cell's values scatter about the glass's. Springs kept the hot anions from pairing. So fast a quench leaves more disorder than a real glass has, and the composition may really crystallise or unmix. VASP then calculated the cells in r²SCAN+rVV10 at one k-point, without spin. A cell counts as relaxed if no force is over 0.15 eV/Å. A learned potential proposes how the ions follow a strain or a field, and directions in which it slides are pinned. That can leave one cell's modulus a fifth too high. The moduli are Voigt's averages, an upper bound. Neighbours are counted within 1.32 times the cation's usual distance to its three nearest anions, and their means are over the cations. The mean bond length averages each kind of bond's median. The formation energy is from the elements' crystals and molecules, whose runs had their own cutoff and k-meshes, with no correction. The electrons' responses are plain r²SCAN's. The spectrum is of independent electrons on a finer mesh, with the empty bands raised by HSE06's shift. Tauc's line is fitted where α is 30,000 to 200,000 per cm, and no gap is given where it ends well below the cells' lowest transitions. The index is at 633 nm, from ε∞ in a finite field, with that spectrum's dispersion.", "check_against_measurements": {"summary": "Against measurements on dense films and bulk glasses of oxides and oxynitrides, this method's mean error, and its root-mean-square error in a change, were: density 1% low and 5% (45 cases); Young's modulus 18% low and 21% (29 cases); index 1% high and 3% (34 cases); dielectric constant κ 3% low and 37% (76 cases); Tauc gap 13% low and 23% (31 cases, and 1 with no value). Over amorphous materials of all sorts, they were 1% high and 2% for 50 bond lengths, and 1% high and 13% for 53 coordination numbers. No formation energy or thermal conductivity was compared.", "properties": {"density": {"bar": "met", "least_change_taken_as_resolved": "12%"}, "Young's modulus": {"bar": "missed, with an error in a change of 21% (23% among films), against a bar of 11% and 64% for predicting no change", "least_change_taken_as_resolved": "26%"}, "refractive index": {"bar": "missed, with an error in a change of 4.1% among films, against a bar of 3.5% and 19% for predicting no change", "least_change_taken_as_resolved": "7%"}, "dielectric constant κ": {"bar": "missed, with an error in a change of 37% (45% among films), against a bar of 15% and 90% for predicting no change", "least_change_taken_as_resolved": "57%"}, "Tauc gap": {"bar": "missed, with an error in a change of 23%, against a bar of 9% and 39% for predicting no change", "least_change_taken_as_resolved": "26%"}, "mean bond length": {"bar": "missed, with an error in a change of 2.7% among films, against a bar of 2% and 22% for predicting no change", "least_change_taken_as_resolved": "4%"}, "mean coordination number": {"bar": "missed, with an error in a change of 13% (15% among films), against a bar of 10% and 69% for predicting no change", "least_change_taken_as_resolved": "17%"}}}, "atoms_in_the_cell": {"O": 61, "Si": 2, "Y": 38}, "density_g_per_cm3": 4.967, "youngs_modulus_gpa": 109.792, "mean_coordination": 6.025, "mean_bond_length_angstrom": 2.265, "formation_energy_ev_per_atom": -3.757, "static_dielectric_constant": 16.313, "refractive_index": 1.964, "tauc_gap_ev": 5.049, "bulk_modulus_gpa": 99.967, "shear_modulus_gpa": 41.684, "electronic_dielectric_constant": 3.748, "hse06_gap_between_levels_at_gamma_ev": 4.614, "failures": [], "structure_from_the_learned_potential": {"cubic_cell_side_angstrom": 11.369, "positions_angstrom": {"O": [[1.733, 2.646, 5.38], [2.003, 9.764, 6.782], [2.256, 6.466, 0.231], [0.736, 0.54, 10.04], [4.114, 9.291, 0.814], [6.054, 0.561, 9.18], [10.294, 7.553, 4.25], [8.159, 5.792, 7.476], [7.379, 8.426, 6.607], [7.019, 9.785, 0.688], [0.147, 0.658, 7.455], [9.173, 2.617, 10.861], [10.961, 3.559, 7.281], [1.856, 9.562, 10.305], [9.444, 0.297, 1.012], [5.041, 5.038, 4.885], [8.62, 10.932, 8.982], [2.858, 7.1, 8.9], [4.818, 10.366, 6.661], [6.929, 7.53, 3.826], [10.785, 4.445, 4.473], [2.263, 4.882, 3.138], [8.382, 4.407, 1.743], [7.363, 7.054, 1.083], [11.191, 3.568, 1.721], [10.63, 6.443, 1.386], [8.759, 9.796, 3.341], [2.857, 0.505, 3.834], [8.358, 5.709, 10.341], [5.014, 9.16, 9.292], [5.077, 3.946, 7.972], [9.233, 2.191, 5.245], [5.638, 10.715, 3.205], [1.625, 6.614, 5.15], [5.859, 6.431, 10.342], [2.233, 4.311, 7.693], [5.537, 3.699, 1.909], [7.858, 4.768, 4.645], [3.459, 3.974, 10.524], [0.446, 3.443, 10.304], [3.323, 0.476, 10.664], [11.139, 6.239, 9.872], [6.518, 3.07, 10.145], [5.972, 1.017, 0.952], [7.399, 1.908, 3.201], [10.586, 8.562, 7.049], [10.57, 8.899, 9.795], [7.496, 10.959, 5.932], [1.335, 11.183, 1.072], [3.157, 2.497, 1.844], [4.921, 1.866, 5.222], [3.181, 1.731, 7.753], [10.903, 10.524, 4.942], [4.73, 6.401, 2.116], [1.183, 9.022, 3.103], [4.1, 8.66, 3.685], [7.889, 8.162, 9.926], [11.077, 1.374, 3.171], [7.693, 2.862, 7.425], [4.771, 7.517, 6.027], [10.259, 9.022, 1.135]], "Si": [[7.342, 6.904, 10.831], [1.901, 11.097, 10.889]], "Y": [[2.928, 10.123, 2.56], [6.615, 5.271, 2.867], [0.738, 8.619, 5.256], [10.896, 10.556, 2.64], [6.734, 10.066, 8.064], [1.058, 2.34, 8.474], [3.917, 7.644, 10.661], [3.577, 4.589, 1.238], [0.41, 7.863, 11.339], [7.558, 11.268, 2.263], [0.335, 5.942, 3.175], [5.795, 9.413, 5.013], [9.065, 7.75, 2.471], [3.97, 3.572, 6.295], [9.08, 9.362, 5.504], [11.054, 1.757, 0.346], [6.724, 6.419, 5.82], [9.442, 3.166, 3.23], [6.732, 4.781, 8.906], [3.663, 6.57, 4.167], [1.874, 5.243, 9.658], [3.254, 0.388, 6.043], [8.039, 1.65, 9.165], [8.991, 9.938, 10.92], [5.71, 8.407, 2.047], [4.455, 2.334, 9.486], [0.977, 4.64, 6.036], [7.133, 1.644, 5.504], [3.695, 8.562, 7.566], [11.114, 1.262, 5.474], [9.119, 4.13, 6.34], [5.273, 10.784, 10.95], [10.157, 4.736, 11.356], [1.551, 2.65, 3.136], [4.854, 1.649, 2.873], [7.198, 2.827, 0.774], [9.59, 7.269, 8.647], [0.36, 10.103, 8.366]]}}, "structure_relaxed_by_dft": {"cubic_cell_side_angstrom": 11.382, "positions_angstrom": {"O": [[1.858, 2.741, 5.346], [1.999, 9.559, 6.803], [2.238, 6.479, 0.261], [0.659, 0.519, 9.996], [4.107, 9.325, 0.833], [6.086, 0.562, 9.232], [10.287, 7.554, 4.241], [8.227, 5.789, 7.474], [7.356, 8.423, 6.654], [7.02, 9.83, 0.669], [0.858, 0.555, 7.222], [9.167, 2.653, 10.873], [11.013, 3.23, 7.151], [1.846, 9.584, 10.308], [9.441, 0.345, 1.03], [5.063, 5.053, 4.843], [8.686, 10.98, 8.94], [2.867, 7.09, 8.962], [4.754, 10.362, 6.714], [6.943, 7.547, 3.849], [10.782, 4.432, 4.506], [2.262, 4.873, 3.096], [8.387, 4.428, 1.764], [7.369, 7.111, 1.075], [11.183, 3.574, 1.731], [10.63, 6.472, 1.382], [8.767, 9.819, 3.326], [2.784, 0.475, 3.913], [8.374, 5.771, 10.348], [5.02, 9.167, 9.343], [5.084, 4.067, 7.982], [9.205, 2.155, 5.254], [5.63, 10.716, 3.203], [1.597, 6.576, 5.11], [5.864, 6.462, 10.346], [2.173, 4.312, 7.747], [5.54, 3.708, 1.917], [7.871, 4.733, 4.678], [3.431, 3.963, 10.548], [0.427, 3.441, 10.302], [3.276, 0.514, 10.603], [11.143, 6.25, 9.883], [6.532, 3.103, 10.164], [5.961, 1.035, 0.95], [7.385, 1.915, 3.197], [10.572, 8.56, 7.048], [10.587, 8.922, 9.798], [7.447, 10.949, 5.938], [1.319, 11.254, 1.047], [3.18, 2.469, 1.846], [4.934, 1.876, 5.207], [3.324, 1.826, 7.751], [10.869, 10.544, 4.998], [4.743, 6.426, 2.101], [1.145, 9.07, 3.097], [4.076, 8.669, 3.688], [7.885, 8.225, 9.93], [11.094, 1.398, 3.258], [7.687, 2.865, 7.454], [4.774, 7.502, 6.011], [10.267, 9.069, 1.124]], "Si": [[7.341, 6.957, 10.835], [1.862, 11.133, 10.869]], "Y": [[2.911, 10.153, 2.588], [6.615, 5.278, 2.898], [0.702, 8.594, 5.246], [10.887, 10.604, 2.671], [6.731, 10.077, 8.09], [1.186, 2.33, 8.484], [3.924, 7.65, 10.721], [3.585, 4.585, 1.249], [0.403, 7.89, 11.357], [7.55, 11.289, 2.255], [0.325, 5.903, 3.158], [5.739, 9.441, 5.053], [9.083, 7.772, 2.452], [4.008, 3.553, 6.289], [9.046, 9.352, 5.494], [11.063, 1.789, 0.312], [6.729, 6.416, 5.834], [9.436, 3.154, 3.254], [6.777, 4.804, 8.913], [3.654, 6.57, 4.149], [1.855, 5.262, 9.71], [3.075, 0.352, 6.158], [8.031, 1.66, 9.195], [9.016, 9.989, 10.919], [5.718, 8.45, 2.075], [4.505, 2.388, 9.513], [0.988, 4.611, 6.041], [7.116, 1.637, 5.522], [3.725, 8.505, 7.597], [11.142, 1.302, 5.52], [9.146, 4.09, 6.356], [5.237, 10.813, 10.97], [10.144, 4.758, 11.38], [1.577, 2.63, 3.141], [4.876, 1.658, 2.906], [7.204, 2.84, 0.79], [9.579, 7.3, 8.667], [0.404, 10.064, 8.334]]}}, "run_times": ["melt and quench on the learned potential PET-MAD-S 1.6 (with VASP's single points, to correct its pressure), 6 runs (99 to 101 atoms): 7,569 to 15,747 s each on 4 vCPUs (AMD EPYC).", "r²SCAN+rVV10 relaxation in VASP, 6 runs (99 to 101 atoms): 358 to 2,128 s each on 16 vCPUs (AMD EPYC, Intel Xeon).", "r²SCAN response to a field in VASP, 4 runs (99 to 101 atoms): 1,341 to 5,325 s each on 16 vCPUs (AMD EPYC, Intel Xeon).", "r²SCAN+rVV10 force constants in VASP, 4 runs (99 to 101 atoms): 892 to 1,316 s each on 16 vCPUs (AMD EPYC).", "r²SCAN+rVV10 elastic constants in VASP, 6 runs (99 to 101 atoms): 1,016 to 1,541 s each on 16 vCPUs (AMD EPYC, Intel Xeon).", "HSE06 levels in VASP, 4 runs (99 to 101 atoms): 350 to 491 s each on 16 vCPUs (AMD EPYC, Intel Xeon).", "r²SCAN optical spectrum in VASP, 4 runs (99 to 101 atoms): 808 to 1,700 s each on 16 vCPUs (AMD EPYC)."]}